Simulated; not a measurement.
{"formula": "LaY3Rh4", "space_group": "R-3m", "property": "relaxed structure and formation energy", "method": {"name": "r²SCAN", "program": "dft", "known_error": "On alloys and other crystals with few anions or none in our tests, it missed measured formation enthalpies by 0.05 eV per atom and volumes by 1.5% on average. Its competing phases and elements may have used any of our builds. Put on one zero, their energies agreed within 0.13 meV per atom in nine of ten, but about one magnetic run in fifty ended in another state."}, "notes": ["A learned potential took the relaxation's first steps, and DFT finished it. No distortion of lower symmetry was looked for, except any that an order of spins or orbitals brings, so the crystal may be unstable against one.", "The hull is built from a list of measured and predicted phases of these elements, in the same method. Most of those were relaxed by a learned potential and then loosely by DFT, which in a few left the potential's cell as it was.", "In our tests the cohesive energies of 22 transition metals missed by 0.4 eV per atom on average, and a compound carries its elements' errors in proportion.", "The states at the Fermi level are averaged over about 0.1 eV.", "A label such as Y1 counts that element's sites, in the structure's order.", "The formation energy is relative to double hcp La, hcp Y (ferromagnetic in r²SCAN, unlike the real metal; the moments lower that metal by about 40 meV per Y atom) and fcc Rh.", "Our list of phases has no other structure of this formula, so none was compared."], "values": {"formation_energy_eV_per_atom": -0.799, "energy_above_hull_meV_per_atom": 60, "cohesive_energy_eV_per_atom": 5.56, "band_gap_eV": 0.0, "states_at_fermi_level_per_eV_per_atom": 0.62, "unenhanced_sommerfeld_coefficient_mJ_per_K2_per_mol_of_atoms": 1.45, "density_g_per_cm3": 8.19, "volume_Å3_per_atom": 20.71, "magnetic_order": "none", "dimensions_of_bonding": 3, "is_polar": false, "nearest_neighbours_Å": {"Y–Rh": 2.9, "La–Rh": 3.01}, "neighbours": {"La": "8 Rh (6 at 3.01 and 2 at 3.05 Å) and 6 Y at 3.50 Å", "Y1": "8 Rh (2 at 2.96 and 6 at 2.98 Å) and 6 Y at 3.42 Å", "Y2": "8 Rh at 2.90 to 3.12 Å, 3 Y at 3.42 Å and 3 La at 3.50 Å", "Rh1": "7 Y (1 at 2.90, 3 at 2.98 and 3 at 2.99 Å), 1 La at 3.05 Å and 6 Rh (3 at 3.41 and 3 at 3.46 Å)", "Rh2": "5 Y (1 at 2.96, 3 at 3.00 and 1 at 3.12 Å), 3 La at 3.01 Å and 6 Rh (3 at 3.46 and 3 at 3.52 Å)"}, "lowest_mixture_of_other_formulas": [{"formula": "YRh", "space_group": "Pm-3m", "share_of_atoms": 0.75, "formation_energy_eV_per_atom": -0.874, "structure_is_from": "the Materials Project"}, {"formula": "LaRh", "space_group": "P6_3/mmc", "share_of_atoms": 0.25, "formation_energy_eV_per_atom": -0.812, "structure_is_from": "Alexandria"}], "energy_above_that_mixture_meV_per_atom": 60}, "structure": {"cell": {"a": 4.886, "c": 24.044}, "sites": [["La", "3a", 0, 0, 0], ["Y", "3b", 0, 0, 0.5], ["Y", "6c", 0, 0, 0.2473], ["Rh", "6c", 0, 0, 0.1267], ["Rh", "6c", 0, 0, 0.377]], "relaxed_in": "r²SCAN", "before_relaxation": {"source": "a calculated one from the Alexandria database", "space_group": "R-3m", "cell": {"a": 4.913, "c": 24.172}, "sites": [["La", "3a", 0, 0, 0], ["Y", "3b", 0, 0, 0.5], ["Y", "6c", 0, 0, 0.2476], ["Rh", "6c", 0, 0, 0.1265], ["Rh", "6c", 0, 0, 0.3769]]}}, "notes_on_the_results": {"notes": ["No lower state came from starting with parallel or opposed spins. The first, coarse run had moments, which died in the relaxation."]}, "run_times": {"relaxation_and_ground_state": ["The learned potential PET-MAD, first guess at the structure, which DFT may not use (8 atoms): 13 s on 4 vCPUs (AMD EPYC).", "r²SCAN single point, 11 runs: from 7 s (8 atoms, 196 k-points, light settings) to 26 s (16 atoms, 98 k-points, spin-polarised, light settings) on 4 vCPUs (AMD EPYC), summing to 2.9 min.", "r²SCAN relaxation, 2 runs (8 atoms, 256 k-points, spin-polarised, 5 steps): 9 to 20 s each on 16 vCPUs (AMD EPYC).", "r²SCAN single point with band energies (8 atoms, 256 k-points, bands at 154 k-points): 9 s on 16 vCPUs (AMD EPYC).", "Together these used 23 vCPU-minutes."]}}